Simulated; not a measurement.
{"formula": "GaAl(PO4)2", "space_group": "C2", "property": "large polarons", "method": {"name": "r²SCAN, by Fröhlich's model and Feynman's solution of it, from the band masses, the Born charges and the vibrations at Γ", "program": "dft", "known_error": "In our tests on six simple semiconductors and halides, the electrons' coupling lay within 20% of the value that follows from measurements in five (listed by Devreese, arXiv:cond-mat/0004497) and was half of it in CuCl (whose measured phonon we took from memory), and holes, edges of d or f bands and compounds of Pb, Bi or Po weren't tested."}, "notes": ["Masses are in electron masses, at the polar phonons' energy from each band edge, and α is the Fröhlich coupling. The model leaves out short-range forces, which can trap a carrier whatever its α.", "Here k is in the reciprocal vectors of the cell that is given.", "The remaining notes are on the crystal's structure and ground state.", "The gap in r²SCAN is typically 20 to 30% too narrow, by our tests."], "structure": {"cell": {"a": 7.044, "b": 7.028, "c": 6.911, "beta": 90.53}, "sites": [["Ga", "2a", 0, 0, 0], ["Al", "2b", 0, 0.6208, 0.5], ["P", "4c", 0.1871, 0.3086, 0.7498], ["O", "4c", 0.0551, 0.1387, 0.7855], ["O", "4c", 0.0682, 0.4833, 0.6981], ["O", "4c", 0.1836, 0.7655, 0.421], ["O", "4c", 0.1991, 0.8452, 0.0634]], "relaxed_in": "r²SCAN", "starting_structure": "a calculated one from the Materials Project"}, "values": {"electron_frohlich_coupling": 2.05, "electron_polaron_binding_meV": 172, "electron_polaron_mass_m_e": 0.85, "hole_frohlich_coupling": 5.53, "hole_polaron_binding_meV": null, "hole_polaron_mass_m_e": null, "mean_longitudinal_polar_phonon_meV": 82}, "ground_state": {"method": "r²SCAN", "program": "dft", "energy_above_hull_meV_per_atom": 8, "magnetic_order": "none"}, "notes_on_the_results": {"notes": ["ε∞ is 2.30 and ε₀ is 4.25, and 1/ε∞ − 1/ε₀, as a mean over directions, is 0.199. The longitudinal polar modes that screen most lie between 36 and 152 meV. One mean stands for them only roughly.", "Electrons, at Γ: the conductivity mass is 0.57, and α uses ⟨√m⟩² = 0.57. Summed over the polar modes, α is 2.05, and with a mean phonon of 82 meV the length √(ħ/2mω) is 9.0 Å. The polaron is bound by 172 meV, and its mass is 0.85.", "Holes, at Γ: the conductivity mass is 3.9, and α uses ⟨√m⟩² = 4.2. Summed over the polar modes, α is 5.53, and with a mean phonon of 82 meV the length √(ħ/2mω) is 3.3 Å. The polaron is bound by 500 meV, and its mass is 21. The polaron's binding and mass count as no value, since so strongly coupled a carrier may well trap itself and hop, which a large polaron's model doesn't describe. Another valley at a point near k = (0.46, 0, −0.27), 0.06 eV further from the gap, is left out."]}, "run_times": {"this_property": ["r²SCAN DFPT Γ-point phonons, permittivity and Born charges with their ground state (12 atoms, 64 k-points, further k-points of its own for the field's response): 15 s on 16 vCPUs (AMD EPYC).", "r²SCAN single point with band energies (12 atoms, 64 k-points, bands at 105 k-points): 12 s on 16 vCPUs (Intel Xeon).", "r²SCAN single point with band energies, 3 runs (12 atoms, 64 k-points): from 12 s (bands at 10 k-points) to 20 s (bands at 17 k-points) on 4 vCPUs (Intel Xeon), summing to 50 s.", "Together these used 11 vCPU-minutes."]}}